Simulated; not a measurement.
{"formula": "VMo", "space_group": "Imma", "property": "relaxed structure and formation energy", "method": {"name": "r²SCAN", "program": "dft", "known_error": "On alloys and other crystals with few anions or none in our tests, it missed measured formation enthalpies by 0.05 eV per atom and volumes by 1.5% on average. Its competing phases and elements may have used any of our builds. Put on one zero, their energies agreed within 0.13 meV per atom in nine of ten, but about one magnetic run in fifty ended in another state."}, "notes": ["A learned potential took the relaxation's first steps, and DFT finished it. No distortion of lower symmetry was looked for, except any that an order of spins or orbitals brings, so the crystal may be unstable against one.", "The hull is built from a list of measured and predicted phases of these elements, in the same method. Most of those were relaxed by a learned potential and then loosely by DFT, which in a few left the potential's cell as it was.", "In our tests the cohesive energies of 22 transition metals missed by 0.4 eV per atom on average, and a compound carries its elements' errors in proportion.", "The states at the Fermi level are averaged over about 0.1 eV.", "The formation energy is relative to bcc V and bcc Mo."], "structure": {"cell": {"a": 3.066, "b": 4.261, "c": 8.789}, "sites": [["V", "4e", 0, 0.25, 0.1227], ["Mo", "4e", 0, 0.25, 0.6262]], "relaxed_in": "r²SCAN", "before_relaxation": {"source": "a calculated one from the Alexandria database", "space_group": "Imma", "cell": {"a": 3.076, "b": 4.296, "c": 8.832}, "sites": [["V", "4e", 0, 0.25, 0.1235], ["Mo", "4e", 0, 0.25, 0.6256]]}}, "values": {"formation_energy_eV_per_atom": -0.131, "energy_above_hull_meV_per_atom": 0, "cohesive_energy_eV_per_atom": 5.28, "band_gap_eV": 0.0, "states_at_fermi_level_per_eV_per_atom": 0.67, "unenhanced_sommerfeld_coefficient_mJ_per_K2_per_mol_of_atoms": 1.59, "density_g_per_cm3": 8.5, "volume_Å3_per_atom": 14.35, "magnetic_order": "none", "dimensions_of_bonding": 3, "is_polar": false, "nearest_neighbours_Å": {"V–Mo": 2.62}, "neighbours": {"V": "8 Mo (4 at 2.62, 2 at 2.67 and 2 at 3.07 Å) and 6 V (2 at 2.71, 2 at 3.03 and 2 at 3.07 Å)", "Mo": "8 V (4 at 2.62, 2 at 2.67 and 2 at 3.07 Å) and 6 Mo (2 at 2.66, 2 at 3.07 and 2 at 3.08 Å)"}, "lowest_mixture_of_other_formulas": [{"formula": "V4Mo5", "space_group": "C2/m", "share_of_atoms": 0.643, "formation_energy_eV_per_atom": -0.135, "structure_is_from": "OQMD"}, {"formula": "V3Mo2", "space_group": "R-3m", "share_of_atoms": 0.357, "formation_energy_eV_per_atom": -0.121, "structure_is_by_analogy": true}], "energy_above_that_mixture_meV_per_atom": -2}, "notes_on_the_results": {"notes": ["Another structure of this formula, one from OQMD in space group Pm-3m, lies 1 meV per atom above the crystal, which counts as a tie, and has nearly the same volume.", "No lower state came from starting with parallel or opposed spins."]}, "run_times": {"relaxation_and_ground_state": ["The learned potential PET-OMat, first guess at the structure, which DFT may not use (4 atoms): 9 s on 4 vCPUs (AMD EPYC).", "r²SCAN single point, 11 runs: from 6 s (4 atoms, 512 k-points, light settings) to 31 s (8 atoms, 288 k-points, spin-polarised, light settings) on 4 vCPUs (Intel Xeon), summing to 2.9 min.", "r²SCAN relaxation (4 atoms, 648 k-points, 8 steps): 16 s on 4 vCPUs (Intel Xeon).", "r²SCAN relaxation (4 atoms, 3,888 k-points, 8 steps): 12 s on 16 vCPUs (AMD EPYC).", "r²SCAN single point with band energies (4 atoms, 960 k-points, bands at 596 k-points): 13 s on 4 vCPUs (Intel Xeon).", "Together these used 17 vCPU-minutes."]}}